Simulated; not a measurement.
{"formula": "Li2Hf(OH)6", "space_group": "R-3", "property": "effective masses", "method": {"name": "r²SCAN+rVV10 without spin–orbit coupling or phonons, as the bare bands' conductivity masses, averaged over each edge's carriers at 300 K", "program": "The DFT code and BoltzTraP2 26.3.1", "known_error": "We have no test on bands as narrow as its holes', whose masses depend strongly on the functional, and whose real carriers often hop as small polarons, while in our tests the electrons' masses of 12 semiconductors were 8% off HSE06's."}, "notes": ["A carrier's mass is the harmonic mean over directions.", "The distance to the next band is the least at one k-point, among the states within 0.1 eV of the edge.", "The remaining notes are on the crystal's structure and ground state.", "The gap in r²SCAN+rVV10 is typically 20 to 30% too narrow, by our tests."], "structure": {"cell": {"a": 5.451, "c": 13.864}, "sites": [["Li", "6c", 0, 0, 0.346], ["Hf", "3a", 0, 0, 0], ["O", "18f", 0.0114, 0.3236, 0.0802], ["H", "18f", -0.0369, 0.2606, 0.8086]], "relaxed_in": "r²SCAN+rVV10", "starting_structure": "a calculated one from the Open Quantum Materials Database"}, "values": {"electron_mass_mₑ": 0.55, "electron_masses_by_direction_mₑ": {"in the ab plane": 0.54, "along c": 0.58}, "electron_density_of_states_mass_mₑ": 0.54, "effective_density_of_conduction_states_at_300_K_per_cm3": 1e+19, "conduction_bottom_at": "Γ", "distance_to_the_next_conduction_band_eV": 0.62, "hole_mass_mₑ": 3.5, "hole_masses_by_direction_mₑ": {"in the ab plane": 3.3, "along c": 3.9}, "hole_density_of_states_mass_mₑ": 8.5, "effective_density_of_valence_states_at_300_K_per_cm3": 6.2e+20, "valence_top_at": "Γ", "distance_to_the_next_valence_band_eV": 0.0}, "ground_state": {"method": "r²SCAN+rVV10", "program": "dft", "energy_above_hull_meV_per_atom": 47, "magnetic_order": "none"}, "notes_on_the_results": {"notes": ["Two bands meet at the valence top, to within 5 meV."]}, "run_times": {"this_property": ["r²SCAN+rVV10 single point with band energies, 5 runs (15 atoms, 98 k-points): from 6 s (bands at 74 k-points) to 19 s (bands at 320 k-points) on 16 vCPUs (Intel Xeon), summing to 68 s.", "r²SCAN+rVV10 single point with band energies (15 atoms, 98 k-points, bands at 1 k-point): 13 s on 4 vCPUs (Intel Xeon).", "BoltzTraP2, band interpolation and Boltzmann transport (15 atoms, 5 bands, 588 irreducible k-points): 8 s on 4 vCPUs (AMD EPYC).", "Together these used 20 vCPU-minutes."]}}